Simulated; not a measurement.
{"material": "amorphous As₈Se₈₇S₅", "nominal_atomic_percent": {"As": 8.0, "S": 5.0, "Se": 87.0}, "how_its_cells_were_made": "A learned potential (a NEP) cooled 6 melts of about 100 atoms (starting temperature 1200 K) at 0.7 K/ps, under 0.3 GPa, and another, PET-MAD, annealed them. VASP, in r²SCAN+rVV10 without spin, then relaxed each glass's atoms and volume at 0 K. The melts were cooled under a load, which was chosen to bring six trial glasses near their measured densities. So fast a quench leaves more disorder than a real glass has, and the composition may really crystallise or unmix.", "cell": "Number 2 of 6. One cell's values scatter about the glass's.", "atoms_in_the_cell": {"As": 8, "S": 5, "Se": 87}, "structure": {"method": "A learned potential's quench, last relaxed in r²SCAN+rVV10 by our DFT code.", "cubic_cell_side_angstrom": 14.58, "positions_angstrom": {"As": [[9.93, 0.45, 9.23], [0.73, 13.69, 11.17], [8.65, 1.8, 13.99], [2.56, 7.56, 10.42], [3.57, 7.94, 5.37], [7.9, 4.95, 9.88], [9.19, 12.15, 11.74], [8.06, 4.73, 6.55]], "S": [[11.05, 9.55, 8.04], [1.16, 8.74, 9.1], [3.08, 13.21, 2.97], [9.77, 3.64, 10.15], [8.4, 6.31, 8.12]], "Se": [[9.93, 6.85, 0.05], [8.09, 2.85, 1.52], [4.03, 11.25, 2.66], [7.82, 13.09, 1.14], [6.08, 3.59, 7.38], [4.47, 5.42, 12.83], [11.81, 10.36, 2.04], [7.38, 9.32, 1.33], [3.83, 0.97, 4.95], [4.12, 0.72, 12.8], [9.33, 8.13, 1.93], [11.51, 4.89, 10.7], [1.78, 5.57, 7.57], [4.53, 1.96, 10.85], [2.19, 9.75, 2.54], [13.14, 8.44, 1.75], [11.58, 7.96, 13.39], [12.88, 7.26, 3.81], [12.99, 4.6, 8.92], [6.83, 1.38, 7.36], [10.02, 14.41, 11.57], [11.01, 0.3, 1.23], [0.26, 12.49, 4.52], [6.09, 1.61, 1.76], [4.29, 6.92, 1.71], [3.84, 10.33, 12.37], [3.89, 6.7, 7.43], [13.8, 0.65, 12.31], [2.17, 5.17, 9.86], [10.69, 10.05, 5.94], [13.65, 14.39, 3.79], [7.18, 3.13, 12.56], [7.59, 0.93, 9.55], [6.76, 14.24, 2.89], [0.27, 8.75, 5.48], [1.29, 0.71, 0.49], [8.61, 6.59, 11.47], [0.31, 2.52, 11.41], [3.53, 4.39, 4.11], [3.87, 13.85, 8.37], [6.08, 9.0, 7.93], [12.33, 7.69, 8.15], [6.74, 7.98, 11.19], [0.19, 11.58, 12.22], [4.97, 11.5, 10.62], [1.53, 6.86, 4.66], [6.94, 6.16, 4.93], [6.06, 13.85, 12.54], [12.05, 2.31, 0.65], [10.85, 3.08, 6.46], [1.28, 4.49, 1.3], [14.03, 5.34, 0.01], [1.3, 7.65, 12.48], [10.62, 8.99, 11.45], [2.69, 8.42, 0.71], [6.1, 12.33, 14.29], [12.21, 1.21, 6.74], [14.13, 1.46, 5.4], [6.9, 10.32, 6.05], [10.6, 3.15, 13.51], [13.35, 12.1, 1.44], [13.6, 11.56, 6.32], [0.38, 11.89, 8.16], [0.22, 5.5, 12.4], [13.81, 13.66, 9.29], [3.0, 3.03, 5.92], [11.96, 13.16, 14.46], [8.65, 8.99, 5.32], [10.16, 4.87, 3.4], [5.73, 8.44, 2.74], [5.9, 4.46, 3.72], [2.3, 9.95, 5.95], [2.92, 1.24, 9.33], [13.83, 2.43, 9.25], [11.38, 11.22, 11.42], [9.95, 2.73, 4.28], [13.7, 8.36, 9.92], [0.67, 2.36, 2.06], [2.23, 11.72, 13.37], [5.51, 7.52, 13.12], [3.4, 14.53, 1.2], [8.23, 11.84, 9.56], [2.73, 14.03, 6.35], [9.87, 12.86, 8.25], [12.51, 5.08, 3.02], [5.9, 4.24, 14.25], [4.29, 10.35, 8.6]]}}, "density": {"method": "The volume that VASP's r²SCAN+rVV10 gave after the learned potential's quench.", "known_error": "It was about 4% under the measured density in 32 chalcogenide glasses and films.", "g_per_cm3": 4.09}, "thermal_conductivity": {"method": "Calculated by the harmonic theory of Allen and Feldman, in r²SCAN+rVV10 without spin, by our plane-wave PAW DFT code. That relaxed the cell's atoms again at its volume, to 0.003 eV/Å, and found its force constants by perturbation theory, at 300 eV and Γ. They were interpolated to 4×4×4 wavevectors, with the long-ranged forces of the Born charges. A mode's diffusivity sums its couplings to the others by the heat flux, and we gave that sum's delta function a Gaussian's standard deviation of 0.35 meV, which is four spacings of the lower half of the modes. The modes have Bose–Einstein statistics, and the structure is frozen at every temperature. Anharmonicity, the long free paths of sound waves, any electrons' heat and a film's interfaces are left out.", "known_error": "It usually reads low, and it failed its check on changes. For about 35 chalcogenide glasses and films at room temperature, it gave a median of about 0.75 of the measured value, and 0.6 to 1.15 for eight in ten. Most bulk selenides read about 0.7, as did Ge₂Sb₂Te₅, the best-measured film, while one laboratory's films and two Te-rich glasses mostly read high. It followed the changes among bulk Ge–Ga–Se glasses, but among like tellurides it did worse than assuming none. Other temperatures are unchecked, and many such glasses soften or crystallise below 600 K.", "at_300_k_w_per_m_k": 0.137, "along_x_y_and_z_at_300_k_w_per_m_k": [0.125, 0.153, 0.133], "by_temperature_w_per_m_k": {"100 K": 0.127, "150 K": 0.132, "200 K": 0.135, "250 K": 0.136, "300 K": 0.137, "400 K": 0.138, "500 K": 0.138, "600 K": 0.138}}, "dielectric_response": {"method": "Perturbation theory in r²SCAN+rVV10 by our DFT code, on one shifted k-point, with the ions' part from the harmonic modes at Γ. One soft mode can dominate that part in a cell.", "known_error": "These weren't checked against measurements, and defect levels in a quenched cell's gap can inflate them. In 99 chalcogenide cells the electronic constant was a median 6% above that of a method in VASP, and the static one 9%.", "electronic_dielectric_constant": 7.37, "static_dielectric_constant": 9.03, "mean_born_charges_e": {"As": 1.5, "S": -0.75, "Se": -0.1}}, "run_times": ["r²SCAN+rVV10 relaxation, perturbation theory with a field and Allen–Feldman sums in our DFT code (100 atoms): 1,228 s on 16 vCPUs (AMD EPYC)."]}